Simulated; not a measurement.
{"formula": "ZrSiO4", "space_group": "I4_1/amd", "property": "relaxed structure and ground state", "method": {"name": "r²SCAN+D3", "program": "dft", "in_general": "The crystal is relaxed with density functional theory in a plane-wave PAW code, using r²SCAN+D3, with spin. That is r²SCAN, a meta-GGA functional, with the D3(BJ) correction for dispersion forces. DFT starts from a learned potential's guess (PET-MAD or PET-OMat) where that lies near the starting structure, and from the starting structure too where the guess goes far. A few collinear magnetic orders are tried wherever a moment survives, and the relaxation keeps the starting symmetry unless such an order lowers it. All this is at 0 K, for perfectly ordered crystals, without zero-point energy, spin–orbit coupling or a Hubbard U. D3 adds an attraction between pairs of atoms, whose strength goes by their elements and their numbers of neighbours. It is used with Becke–Johnson damping and without its three-body term. D4 has one, but its pair terms differ too, since they depend on charges and have other fitted numbers. In the binding between layers, chains or molecules, that difference outweighed the triples in about half of 38 crystals that we compared. For some elements the pairs' strength can change abruptly with the number of neighbours, which put steps of up to 75 meV per atom in the energies of their measured crystals as we scaled the cells. Such steps turned up with Cr, Mn, Fe, Co, Ni, Ge, Mo, Tc, Ru, Pd, In, Sn, W, Re, Tl and Pb, though seldom with some of them."}, "structure": {"origin_choice": 2, "cell": {"a": 6.607, "c": 5.98}, "sites": [["Zr", "4a", 0, 0.75, 0.125], ["Si", "4b", 0, 0.25, 0.375], ["O", "16h", 0, 0.0658, 0.1959]], "relaxed_in": "r²SCAN+D3", "starting_structure": "a measured one from the Crystallography Open Database", "before_relaxation": {"space_group": "I4_1/amd", "origin_choice": 2, "cell": {"a": 6.614, "c": 5.985}, "sites": [["Zr", "4a", 0, 0.75, 0.125], ["Si", "4b", 0, 0.25, 0.375], ["O", "16h", 0, 0.0658, 0.1954]]}}, "values": {"volume_Å3_per_atom": 10.88, "density_g_per_cm3": 4.66, "formation_energy_eV_per_atom": -3.457, "band_gap_eV": 5.28, "least_direct_gap_eV": 5.51, "magnetic_order": "none"}, "measured": ["Measured at an unlisted temperature: a = 6.604 Å and c = 5.978 Å (Kolesov et al., European Journal of Mineralogy, 2001; COD 9005518). The relaxed volume is 0.1% larger. In the measured cell, the relaxed fractional coordinates put every atom within 0.01 Å of its measured place.", "The calculation began from the structure of COD 9002555 (Finch et al., American Mineralogist 86, 681, 2001)."], "notes_on_the_results": {"notes": ["Relaxed ZrSiO₄: space group I4_1/amd, 12 atoms in the primitive cell, 10.88 Å³ per atom, 4.66 g/cm³", "Neighbours: Zr has 8 O (4 at 2.13 and 4 at 2.27 Å). Si has 4 O at 1.62 Å [SiO₄ tetrahedron, angles 97 to 116°]. O has 1 Si at 1.62 Å and 2 Zr at 2.13 and 2.27 Å. The shortest Zr–Si distance is 2.99 Å, Zr–Zr 3.63 Å and Si–Si 3.63 Å.", "Formation energy: −3.457 eV per atom, from ω-Zr (space group P6/mmm; r²SCAN+D3 puts this form 16 meV per atom lower than hcp Zr), Si (space group Fd-3m) and O₂ molecules.", "Magnetism: no moments survive from a start with parallel spins.", "Band gap (r²SCAN+D3): 5.28 eV, indirect, from Γ to a point near k = (0.42, 0.39, 0.45). The least direct gap is 5.51 eV, at Γ. Here k is in the reciprocal axes of the conventional cell."]}, "run_times": {"this_calculation": ["r²SCAN+D3 single point, 2 runs (12 atoms): 5 s (7×7×7 k-mesh) and 10 s (4×4×4 k-mesh, spin-polarised) on 4 vCPUs (Intel Xeon).", "r²SCAN+D3 relaxation (12 atoms, 4×4×4 k-mesh, 5 steps): 13 s on 4 vCPUs (Intel Xeon).", "r²SCAN+D3 single point with band energies, 3 runs (12 atoms, 4×4×4 k-mesh): from 3 s (bands at 27 k-points) to 6 s (bands at 60 k-points) on 4 vCPUs (Intel Xeon), summing to 13 s.", "s-dftd3, D3 dispersion energies at several volumes (12 atoms): 1 s on 4 vCPUs (AMD EPYC).", "Together these used 2.8 vCPU-minutes."]}}